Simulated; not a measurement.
{"formula": "NiIrF6", "space_group": "P-31c", "property": "surface energy and band edges", "of": {"face": "(1 0 -1 0)", "termination": "NiF4, with Ir2F4 at 1.37 Å beneath it as cut"}, "method": {"name": "r²SCAN on a slab, with HSE06 for the band edges that are marked so", "program": "dft", "known_error": "Magnets with a gap are untested, and on ten faces of other crystals ionisation energies were on average 0.8 eV too low in r²SCAN and 0.4 eV off in HSE06, and up to 1.7 and 1.1 too low."}, "notes": ["The slab was started in the crystal's magnetic order, and no other was tried at the face.", "The moments are sizes, for each element's outermost atoms, however deep those lie. Each is within a sphere whose radius is about 0.4 of its atom's shortest bond, so a change in that bond at the face changes the value by that alone.", "The cut breaks 9.0 Ni–F (1.99 Å) bonds per nm², for the two new faces together.", "The slab's atoms weren't shaken in DFT, so any distortion that orders the orbitals at the face may have been missed. In our tests with a U on six faces whose ions have a choice of orbitals, shaking lowered two surface energies, by 12 and 23%.", "Spin–orbit coupling is left out, which can narrow the gap, and move a band edge by tenths of an eV if that has Ir character.", "The slab is bare and stoichiometric. A learned potential (PET-OMat) chose its cut and starting positions, from which r²SCAN relaxed it, with its middle held. A reconstruction may have been missed.", "The remaining notes are on the crystal's structure and ground state.", "r²SCAN can choose the wrong magnetic order, or give one to a crystal that really has none."], "caution": "Some of these results are doubtful; see the notes after them.", "values": {"surface_energy_J_per_m2": 0.58, "ionisation_energy_eV": 6.77, "electron_affinity_eV": 6.34, "ionisation_energy_hse06_eV": 7.91, "electron_affinity_hse06_eV": 5.88, "gap_at_face_eV": 0.43, "tensile_surface_stress_averaged_over_directions_N_per_m": -0.2, "outer_atoms_move_out_from_slab_middle_A": {"F": 0.03, "Ni": -0.28}, "moment_within_spheres_of_topmost_atoms_μB": {"Ni": 1.62, "Ir": 0.49}, "their_moment_within_spheres_in_the_crystal_μB": {"Ni": 1.73, "Ir": 0.53}}, "structure": {"cell": {"a": 4.863, "c": 9.175}, "sites": [["Ni", "2c", "1/3", "2/3", 0.25], ["Ir", "2b", 0, 0, 0], ["F", "12i", 0.0058, 0.3274, 0.1247]], "relaxed_in": "r²SCAN", "starting_structure": "a calculated one from the Alexandria database", "slab": {"atoms": 80, "thickness_A": 21.1, "surface_cell": {"a": 4.86, "b": 9.18, "gamma": 90.0}}}, "ground_state": {"method": "r²SCAN", "program": "dft", "energy_above_hull_meV_per_atom": 10, "magnetic_order": "ferromagnetic"}, "notes_on_the_results": {"notes": ["Those differ slightly, which adds to the error of any difference between the runs, and can by itself fail a check.", "In r²SCAN+U (U = 2.4 eV on Ni) the crystal has a gap of 0.47 eV. Here it's relaxed and cut without the U, which our slabs keep only for closed shells, or for magnets with a clear gap. The slab's d or f electrons may still have settled in other orbitals than the crystal's, which isn't checked directly.", "The remaining notes are on the crystal's structure and ground state.", "The crystal lies 10 meV per atom above another structure of this formula, one built by analogy with a form of NiRhF₆, in space group R-3.", "Without a U, the gap in r²SCAN of a compound with moments on an open d shell can be several times too narrow.", "The ground state leaves out spin–orbit coupling, which is strong on Ir, and can change or remove the moments, and with them the order and any gap.", "A further run with spin–orbit coupling ended with markedly other moments than the ground state's, which may or may not be the coupling's doing."]}, "run_times": {"this_property": ["The learned potential PET-OMat, first guess at the structure, which DFT may not use (16 atoms): 10 s on 4 vCPUs (Intel Xeon).", "The learned potential PET-OMat, screening and relaxations of candidate slabs, 4 runs: from 77 s (at most 96 atoms, 1 face) to 4.1 min (at most 96 atoms, 12 faces) on 16 vCPUs, summing to 9.8 min.", "r²SCAN relaxation in a fixed cell, 10 runs (spin-polarised, cell with vacuum): from 52 s (32 atoms, 64 k-points, 4 steps) to 13 min (96 atoms, 40 k-points, 3 steps) on 16 vCPUs (Intel Xeon), summing to 40 min.", "r²SCAN single point, 16 runs (spin-polarised): from 27 s (48 atoms, 8 k-points, cell with vacuum) to 13 min (96 atoms, 60 k-points, cell with vacuum) on 16 vCPUs, summing to 56 min.", "r²SCAN single point, 2 runs (16 atoms, spin-polarised): 12 s (144 k-points) and 42 s (192 k-points) on 4 vCPUs (AMD EPYC).", "r²SCAN single point with band energies, 3 runs (bands at 22 k-points, spin-polarised, cell with vacuum): from 2.8 min (80 atoms, 24 k-points) to 13 min (96 atoms, 84 k-points) on 16 vCPUs, summing to 29 min.", "r²SCAN single point with band energies, 2 runs (16 atoms, bands at 1 k-point, spin-polarised): 7 s (48 k-points) and 13 s (144 k-points) on 4 vCPUs (AMD EPYC).", "HSE06 single point with band energies (16 atoms, 48 k-points, bands at 3 k-points, spin-polarised): 51 s on 16 vCPUs (Intel Xeon).", "HSE06 single point, 4 runs (spin-polarised, cell with vacuum): from 12 min (32 atoms, 25 k-points) to 27 min (64 atoms, 15 k-points) on 16 vCPUs (Intel Xeon), summing to 66 min.", "r²SCAN single point (48 atoms, 36 k-points, spin-polarised, cell with vacuum): 13 min on 16 vCPUs (Intel Xeon).", "r²SCAN relaxation in a fixed cell (32 atoms, 25 k-points, spin-polarised, cell with vacuum, 5 steps): 6.6 min on 16 vCPUs (Intel Xeon).", "Together these used 59 vCPU-hours.", "These runs were for 4 cuts of its faces together."]}}